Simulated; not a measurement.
{"material": "amorphous SiO₂/largely crystalline HfO₂ with an oxide layer of 50% Ta and 50% V", "family": "dipole layers between amorphous silica and largely crystalline hafnia", "design": {"dopant": "Ta", "codopant": "V", "share": 50}, "added_cations_1e14_per_cm2": {"Ta": 3.63, "V": 3.63}, "method": "Learned potentials made this structure. NEP89 quenched the two films, and PET-MAD relaxed them, and then, with every mass set to 25 u, melted the middle of the stack at 5000 K, held it at 3200 K for 4.5 ps, cooled it to 1400 K in 9 ps and then to 100 K, and relaxed it. r²SCAN at 500 eV (PAW, Γ point, dipole correction) then relaxed it for up to 12 steps, towards 0.12 eV/Å. Atoms tagged 0 stayed where the potentials put them, and those tagged 2 moved as one body. The undoped stacks' and crystalline oxides' values were calculated beforehand in the DFT code, with the same PAW files. A threshold shift is the vacuum step of a blank, which is the same stack with a layer of HfO₂, less this stack's.", "check_against_measurements": "This method missed its check: for six elements, differences between mean shifts were 0.32 V off, where 0.25 was allowed and predicting no change gives 0.44. That supports a large change's direction, and not its size. The other quantities are unchecked. No measured shift was compared for V.", "limits": "There is no silicon channel, gate metal or fixed charge, and the layer was put at the interface by hand. The potentials have no explicit long-range electrostatics. PET-MAD's energies favour large dipoles more than r²SCAN's do, so it probably exaggerates differences between layers. The slab's free faces can set its gap. The melt's height is fixed by an assumed volume for each oxide, which the added thickness mostly repeats.", "note": "This is one small glass. Its step scatters from glass to glass by 0.6 to 1.2 V, depending on the layer, so only the mean of many is a prediction. A state's shares are as the DFT code divides it among the atoms, and another division would give other shares.", "zero_of_the_shifts": "The blank only adds HfO₂ to HfO₂, which should shift nothing, yet its vacuum step lies 0.26 ± 0.05 V from that of the stack with no layer, for an unknown cause. So the zero of these shifts is unsure by about that much, and those from the blank were mostly more negative than the measured ones.", "threshold_shift_of_all_cells_V": {"mean": -0.324, "standard_error": 0.056, "cells": 124, "mean_from_the_stack_with_no_layer": -0.07}, "r2SCAN": {"vacuum_step_hafnia_less_silica_eV": -1.591, "slab_gap_eV": 1.538, "highest_filled_state_shares": {"O": 0.94, "Si": 0.0, "Hf": 0.05, "Ta": 0.0, "V": 0.0}, "lowest_empty_state_shares": {"O": 0.25, "Si": 0.0, "Hf": 0.02, "Ta": 0.0, "V": 0.72}, "threshold_shift_V": 0.362, "largest_force_left_eV_per_angstrom": 0.141, "dopants": {"Ta": {"effective_coordination_number": 5.21, "oxygen_bond_angstrom": 1.949, "share_of_its_oxygens_on_Si": 0.06, "share_of_its_oxygens_on_Hf": 0.83}, "V": {"effective_coordination_number": 4.02, "oxygen_bond_angstrom": 1.733, "share_of_its_oxygens_on_Si": 0.11, "share_of_its_oxygens_on_Hf": 0.78}}, "Si_O_Si_bridges": 45, "oxygens_on_one_Si": 6, "O_O_bonds": 0}, "structure_from_the_learned_potentials": {"cell_angstrom": [10.5, 10.5, 30.0], "elements": "O Si O O Si Si O O O O O Si O Si O Si O O Si O O O O Si Si O Si O Si O Si O O O Si Si O O Si O O O Si O Si O Si Si Si O O O Si Si O O O Si O O O O O O O Si O O O O O O O O O Hf Hf O O O O O O O O Hf O O O O O O O Hf O O O O O O Hf Hf O O O O Hf O Hf Hf O O O Hf Hf O O O O Hf O O O Hf O Hf O O O Hf Hf Hf O Hf O Hf O Hf Hf Hf Hf O O Hf Ta O O O O O O Ta O O V O O O V O O O O O V O Ta O O O V Ta", "tags": "1000001100100110001011011011110010101011100100010011000011100010000010102122111222221221122212122111122111111221111212211121222222222211112211111111111111111111111111111111", "positions_angstrom": [[8.323, 9.399, 9.693], [5.124, 1.172, 6.277], [5.323, 3.706, 8.615], [8.865, 1.651, 5.98], [7.66, 2.62, 6.499], [10.136, 1.412, 6.95], [8.252, 0.421, 12.757], [3.955, 0.671, 10.253], [8.237, 4.099, 6.247], [4.528, 6.225, 8.621], [2.156, 8.874, 13.207], [8.641, 9.618, 8.107], [7.549, 8.554, 5.256], [3.516, 2.021, 12.909], [3.091, 3.15, 11.908], [0.167, 6.698, 8.641], [8.772, 8.165, 7.405], [3.753, 8.69, 9.082], [3.022, 10.09, 9.482], [9.89, 0.076, 7.829], [9.596, 4.206, 10.156], [4.974, 1.387, 12.592], [0.75, 8.021, 7.845], [7.957, 9.459, 13.423], [1.661, 10.101, 12.201], [2.434, 0.303, 8.141], [7.132, 8.846, 10.672], [7.717, 8.432, 12.147], [2.145, 3.855, 10.854], [3.247, 4.515, 9.937], [5.025, 7.752, 8.666], [9.002, 6.321, 5.437], [6.235, 1.904, 10.346], [10.246, 2.674, 7.979], [9.551, 1.228, 12.171], [6.013, 2.256, 8.812], [0.128, 0.001, 12.33], [3.163, 4.462, 7.218], [10.199, 2.785, 9.657], [1.218, 4.987, 11.498], [6.043, 9.939, 11.137], [3.552, 1.296, 5.897], [1.809, 5.321, 6.916], [2.456, 0.833, 12.875], [9.44, 5.14, 6.465], [1.423, 5.681, 8.469], [2.34, 0.419, 6.531], [10.168, 5.382, 11.163], [8.935, 7.883, 5.797], [7.305, 10.165, 7.383], [1.941, 9.733, 10.648], [9.835, 2.539, 13.054], [4.047, 4.688, 8.61], [1.264, 8.144, 6.296], [5.156, 1.198, 7.915], [0.493, 4.634, 6.195], [6.237, 7.814, 9.78], [5.313, 0.836, 11.119], [9.478, 1.614, 10.558], [9.471, 5.82, 7.943], [0.996, 1.225, 6.126], [10.416, 8.448, 5.392], [9.415, 5.421, 12.573], [2.024, 6.709, 6.049], [6.22, 2.295, 5.787], [6.49, 9.203, 6.334], [7.465, 2.416, 8.103], [5.609, 8.139, 7.19], [10.246, 6.764, 10.218], [2.268, 9.375, 6.009], [1.277, 2.738, 10.068], [5.518, 10.246, 5.6], [4.364, 5.007, 24.694], [2.835, 8.481, 20.986], [6.848, 10.256, 22.927], [8.323, 3.257, 24.314], [1.384, 8.533, 19.428], [7.021, 6.956, 19.308], [0.802, 6.501, 19.51], [1.598, 3.253, 22.928], [4.366, 8.505, 24.691], [6.845, 3.258, 22.931], [9.57, 3.265, 22.726], [4.366, 1.506, 24.692], [0.258, 3.481, 18.951], [5.733, 5.007, 23.221], [4.323, 10.258, 22.734], [5.625, 2.165, 15.889], [0.342, 8.453, 17.327], [1.598, 6.753, 22.93], [1.924, 1.501, 24.741], [9.618, 1.508, 24.68], [0.218, 1.51, 20.974], [0.485, 5.004, 23.213], [7.97, 4.649, 20.429], [7.178, 8.508, 24.742], [1.923, 5.001, 24.743], [8.116, 1.506, 20.958], [2.802, 5.185, 20.722], [7.731, 3.73, 14.827], [5.795, 10.466, 16.022], [0.488, 8.502, 23.211], [4.32, 6.759, 22.736], [7.963, 8.285, 17.327], [3.583, 2.86, 14.266], [0.067, 10.331, 18.965], [4.02, 10.208, 20.617], [2.657, 3.28, 19.288], [1.003, 3.52, 16.768], [0.488, 1.503, 23.21], [7.179, 1.506, 24.741], [5.397, 10.467, 19.115], [4.476, 4.94, 16.03], [4.041, 6.84, 20.52], [1.595, 1.568, 19.446], [1.924, 8.504, 24.742], [3.062, 7.549, 18.72], [6.847, 6.756, 22.932], [1.601, 10.254, 22.925], [7.678, 2.942, 16.63], [9.417, 6.191, 15.728], [9.612, 3.081, 16.364], [9.616, 5.009, 24.687], [9.303, 3.222, 20.491], [9.618, 8.505, 24.682], [8.324, 6.755, 24.315], [4.318, 3.262, 22.736], [9.571, 6.757, 22.726], [7.176, 5.006, 24.744], [3.069, 3.252, 24.32], [8.324, 10.255, 24.312], [5.735, 1.506, 23.22], [9.574, 10.257, 22.726], [3.07, 10.252, 24.318], [5.418, 8.446, 20.609], [9.55, 4.185, 14.198], [5.496, 1.483, 21.087], [4.164, 3.239, 20.637], [3.07, 6.752, 24.32], [5.736, 8.507, 23.22], [9.436, 10.347, 20.678], [9.38, 0.102, 16.413], [8.27, 2.499, 18.77], [3.429, 6.29, 17.188], [9.33, 7.92, 16.137], [3.95, 10.193, 15.194], [2.556, 10.269, 19.134], [6.747, 9.77, 14.49], [4.756, 5.834, 18.715], [1.094, 1.448, 17.351], [7.791, 9.905, 19.597], [6.793, 1.414, 19.46], [5.365, 5.047, 21.028], [5.494, 8.815, 17.184], [2.642, 9.146, 14.896], [3.004, 1.485, 20.937], [6.967, 0.937, 17.43], [5.699, 3.092, 19.228], [4.268, 3.253, 15.774], [7.149, 4.632, 17.559], [2.916, 7.691, 15.73], [1.31, 9.954, 15.556], [0.934, 4.204, 14.98], [9.055, 8.721, 14.416], [0.308, 10.398, 17.058], [0.318, 4.598, 21.084], [6.554, 8.697, 18.748], [3.058, 2.787, 16.778], [0.138, 8.75, 21.019], [1.862, 5.203, 17.628], [1.347, 4.93, 19.718], [6.576, 5.101, 19.25]]}, "structure_after_r2SCAN": {"cell_angstrom": [10.5, 10.5, 30.0], "elements": "O Si O O Si Si O O O O O Si O Si O Si O O Si O O O O Si Si O Si O Si O Si O O O Si Si O O Si O O O Si O Si O Si Si Si O O O Si Si O O O Si O O O O O O O Si O O O O O O O O O Hf Hf O O O O O O O O Hf O O O O O O O Hf O O O O O O Hf Hf O O O O Hf O Hf Hf O O O Hf Hf O O O O Hf O O O Hf O Hf O O O Hf Hf Hf O Hf O Hf O Hf Hf Hf Hf O O Hf Ta O O O O O O Ta O O V O O O V O O O O O V O Ta O O O V Ta", "tags": "1000001100100110001011011011110010101011100100010011000011100010000010102122111222221221122212122111122111111221111212211121222222222211112211111111111111111111111111111111", "positions_angstrom": [[8.325, 9.412, 9.688], [5.124, 1.172, 6.277], [5.323, 3.706, 8.615], [8.865, 1.651, 5.98], [7.66, 2.62, 6.499], [10.136, 1.412, 6.95], [8.164, 0.382, 12.711], [3.881, 0.601, 10.273], [8.237, 4.099, 6.247], [4.528, 6.225, 8.621], [1.93, 8.658, 12.934], [8.641, 9.618, 8.107], [7.549, 8.554, 5.256], [3.305, 1.839, 12.832], [3.014, 3.171, 12.038], [0.167, 6.698, 8.641], [8.772, 8.165, 7.405], [3.753, 8.69, 9.082], [2.977, 10.05, 9.444], [9.89, 0.076, 7.829], [9.592, 4.196, 10.124], [4.824, 1.304, 12.586], [0.75, 8.021, 7.845], [7.9, 9.381, 13.304], [1.466, 9.921, 11.972], [2.434, 0.303, 8.141], [7.118, 8.834, 10.615], [7.702, 8.349, 12.051], [2.133, 3.832, 10.882], [3.256, 4.424, 9.94], [5.025, 7.752, 8.666], [9.002, 6.321, 5.437], [6.149, 1.904, 10.361], [10.246, 2.674, 7.979], [9.466, 1.143, 12.056], [6.013, 2.256, 8.812], [-0.055, -0.17, 12.146], [3.163, 4.462, 7.218], [10.185, 2.77, 9.644], [1.206, 5.0, 11.462], [6.042, 9.933, 11.1], [3.552, 1.296, 5.897], [1.809, 5.321, 6.916], [2.289, 0.661, 12.55], [9.44, 5.14, 6.465], [1.423, 5.681, 8.469], [2.34, 0.419, 6.531], [10.154, 5.377, 11.121], [8.935, 7.883, 5.797], [7.305, 10.165, 7.383], [1.775, 9.607, 10.432], [9.836, 2.427, 12.936], [4.047, 4.688, 8.61], [1.264, 8.144, 6.296], [5.156, 1.198, 7.915], [0.493, 4.634, 6.195], [6.242, 7.796, 9.747], [5.247, 0.798, 11.108], [9.395, 1.586, 10.466], [9.471, 5.82, 7.943], [0.996, 1.225, 6.126], [10.416, 8.448, 5.392], [9.367, 5.389, 12.511], [2.024, 6.709, 6.049], [6.22, 2.295, 5.787], [6.49, 9.203, 6.334], [7.465, 2.416, 8.103], [5.609, 8.139, 7.19], [10.23, 6.771, 10.209], [2.268, 9.375, 6.009], [1.244, 2.702, 10.13], [5.518, 10.246, 5.6], [4.046, 4.784, 24.366], [2.581, 8.213, 20.649], [6.531, 10.033, 22.598], [8.006, 3.034, 23.985], [1.179, 8.296, 19.121], [6.386, 6.699, 18.914], [0.527, 6.32, 19.183], [1.281, 3.03, 22.6], [4.048, 8.282, 24.363], [6.528, 3.034, 22.603], [9.253, 3.042, 22.398], [4.049, 1.283, 24.363], [-0.015, 3.274, 18.665], [5.416, 4.784, 22.893], [4.006, 10.035, 22.406], [5.479, 2.01, 15.566], [0.142, 8.285, 17.06], [1.281, 6.53, 22.602], [1.606, 1.278, 24.413], [9.301, 1.286, 24.352], [-0.075, 1.306, 20.674], [0.167, 4.781, 22.885], [7.69, 4.481, 20.022], [6.86, 8.285, 24.414], [1.605, 4.778, 24.415], [7.836, 1.3, 20.648], [2.494, 5.058, 20.451], [7.598, 3.513, 14.53], [5.547, 10.323, 15.703], [0.17, 8.279, 22.882], [4.002, 6.536, 22.407], [7.776, 8.067, 17.148], [3.107, 2.262, 14.366], [-0.189, 10.206, 18.63], [3.752, 9.961, 20.308], [2.313, 3.12, 19.096], [0.871, 3.322, 16.523], [0.171, 1.28, 22.882], [6.861, 1.282, 24.413], [5.118, 10.222, 18.793], [4.181, 4.772, 15.511], [3.861, 6.598, 20.176], [1.327, 1.352, 19.182], [1.606, 8.282, 24.413], [2.929, 7.336, 18.376], [6.53, 6.533, 22.603], [1.283, 10.031, 22.596], [7.521, 2.687, 16.292], [9.261, 5.972, 15.506], [9.472, 2.967, 16.109], [9.299, 4.786, 24.359], [9.01, 3.04, 20.176], [9.301, 8.282, 24.354], [8.007, 6.532, 23.986], [4.001, 3.039, 22.408], [9.254, 6.534, 22.397], [6.859, 4.783, 24.416], [2.751, 3.029, 23.992], [8.007, 10.032, 23.983], [5.418, 1.283, 22.891], [9.257, 10.034, 22.397], [2.753, 10.03, 23.989], [5.152, 8.282, 20.423], [9.452, 4.067, 14.06], [5.215, 1.252, 20.755], [3.887, 3.034, 20.326], [2.753, 6.529, 23.992], [5.419, 8.284, 22.891], [9.177, 10.136, 20.353], [9.232, 0.092, 16.141], [7.996, 2.283, 18.457], [3.173, 6.0, 16.866], [9.149, 7.694, 15.954], [3.745, 9.92, 14.839], [2.293, 10.046, 18.83], [6.626, 9.621, 14.293], [4.35, 5.307, 18.375], [1.022, 1.27, 17.042], [7.516, 9.678, 19.332], [6.542, 1.164, 19.164], [5.093, 4.799, 20.713], [5.286, 8.631, 16.818], [2.415, 8.898, 14.61], [2.74, 1.258, 20.616], [6.729, 0.669, 17.15], [5.428, 2.833, 18.911], [4.07, 3.057, 15.562], [6.858, 4.363, 17.162], [2.653, 7.448, 15.433], [1.123, 9.769, 15.294], [0.876, 4.092, 14.789], [8.962, 8.611, 14.303], [0.146, 10.268, 16.768], [-0.016, 4.428, 20.776], [6.276, 8.506, 18.403], [3.089, 2.723, 16.816], [-0.119, 8.557, 20.668], [1.589, 5.018, 17.395], [1.064, 4.745, 19.44], [6.245, 4.771, 18.853]]}, "run_times": ["melt and quench of 2 cells with the learned potential PET-MAD, 64 runs (172 atoms): 1,992 to 7,139 s each on 4 vCPUs (AMD EPYC, Intel Xeon).", "r²SCAN relaxation, 128 runs (172 atoms): 123 to 1,000 s each on 16 vCPUs (AMD EPYC, Intel Xeon).", "HSE06 single point, 4 runs (172 atoms): 624 to 1,039 s each on 16 vCPUs (AMD EPYC, Intel Xeon)."]}